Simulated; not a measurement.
{"formula": "Ca2InNbO6", "space_group": "P2_1/c", "property": "the electronic and static permittivities, Born charges and optical vibrations at Γ", "method": {"name": "the dielectric response, starting from the crystal as relaxed in PBEsol", "program": "our DFT code", "run_in": "PBEsol", "as_run": ["Our DFT code calculated the response to a field and the vibrations at Γ by perturbation theory in PBEsol, for the relaxed crystal."], "by_quantity": ["birefringence: PBEsol, of the electrons alone, at long wavelengths; in size", "refractive index: PBEsol, of the electrons alone, at long wavelengths"], "in_general": "Perturbation theory gives the electronic permittivity and, except in most magnets, the Born charges. Where it can't take the ground state's functional, another stands in. Harmonic vibrations give the ions' part. Against measurements, r²SCAN's electronic permittivity was typically 5% off (HSE06's 2%), at worst 31% high or 66% low, and the top frequency 3%. Across 120 crystals, r²SCAN's static permittivity was typically 4% off below 20, and 21% above. Our DFT code gives the electrons' response and force constants. A repeat uses VASP. Our own scripts take slopes where runs give only forces or Berry phases, impose symmetry and sum rules, find the modes, and apply Gonze and Lee's formulas."}, "notes": ["Our DFT code calculated the response to a field and the vibrations at Γ by perturbation theory in PBEsol, for the relaxed crystal."], "values": {"electronic_permittivity": 4.83, "static_permittivity": 29.0, "refractive_index": 2.198, "birefringence": 0.033, "lowest_optical_vibration_at_Γ_in_cm⁻¹": 91, "highest_vibration_at_Γ_without_the_longitudinal_shift_in_cm⁻¹": 758, "highest_vibration_at_Γ_with_the_longitudinal_shift_in_cm⁻¹": 758}, "structure": {"cell": {"a": 5.49, "b": 5.71, "c": 9.629, "beta": 124.96}, "sites": [["Ca", "4e", 0.2621, -0.0563, 0.7467], ["In", "2a", 0, 0, 0], ["Nb", "2d", 0.5, 0, 0.5], ["O", "4e", 0.1525, -0.0425, 0.2613], ["O", "4e", 0.2597, 0.189, 0.5523], ["O", "4e", 0.3771, 0.7124, 0.5619]], "relaxed_in": "PBEsol", "starting_structure": "a measured one from the Crystallography Open Database"}, "notes_on_the_results": {"notes": ["Electronic permittivity ε∞, with the ions held: 4.89 along b, and from 4.75 to 4.85 in the plane of a and c, with a mean of 4.83. Well below the gap and above the vibrations, the mean gives a refractive index of 2.198, and the birefringence is 0.033.", "Born charges in e, as means over directions: Ca +2.45 (principal values +2.26, +2.40 and +2.68), In +3.98, Nb +6.75, O1 −2.60 (principal values −4.11, −2.02 and −1.67), O2 −2.59 (principal values −4.10, −1.90 and −1.77), O3 −2.62 (principal values −4.28, −1.83 and −1.75).", "Static permittivity, with the ions free and the cell held: 24.6 along b, and from 24.3 to 38.1 in the plane of a and c, with a mean of 29.0. Of the 24.2 that the ions add to the mean, 4.36 comes from the vibration at 99 cm⁻¹ (kinetic energy 40% O, 36% In and 16% Nb), 3.17 from that at 193 cm⁻¹ (54% O, 31% In and 12% Nb) and 2.09 from that at 139 cm⁻¹ (37% In, 35% Ca and 24% O). The polar vibrations' mean frequency, weighted by what each adds and taken over inverse squares, is 160 cm⁻¹.", "Optical vibrations at Γ, without the longitudinal shift, run from 91 to 758 cm⁻¹, and number 57. The lowest one's kinetic energy is 31% O, 30% Nb, 26% In and 14% Ca, and the highest one's 100% O. With the field that a long polar wave brings, the polar vibrations reach 721 cm⁻¹ at most, so the highest frequency is still the 758 of one that isn't polar."]}, "run_times": {"this_calculation": ["Our DFT code, PBEsol DFPT Γ-point phonons, permittivity and Born charges with their ground state (20 atoms, 36 k-points, 144-point k-mesh for the field's response in a reduced basis): 1.8 min on 16 vCPUs (AMD EPYC)."]}}